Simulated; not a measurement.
{"formula": "Hg2CdSe2S", "space_group": "Cmc2_1", "property": "surface energy and work function", "of": {"face": "(0 0 1)", "terminations": ["half a plane of Cd, with Se2S at 2.54 Å beneath it as cut", "half a plane of Cd, with 2 Hg at 0.13 Å beneath it as cut"]}, "method": {"name": "r²SCAN+rVV10 on a slab", "program": "dft", "known_error": "In our r²SCAN tests, work functions were 0.2 eV too low on average and up to 0.7 (37 faces of 16 crystals), and five elements' mean surface energies within 21% of measurement; compounds' are untested."}, "notes": ["The surface stress is rough: in our test on one face of a metal, it went from 0.8 to 1.9 N/m with the mesh and the thickness.", "The cut leaves half of one plane on each side, and a face that ends in a whole plane can have very different values.", "The cut breaks 4.2 Hg–Se (2.67 Å), 2.1 Cd–S (2.53 Å) and 2.1 Cd–Se (2.64 Å) bonds per nm², for the two new faces together.", "The slab's two sides differ, so its energy and stress are their means, and any pair of numbers is in the order of the terminations.", "The slab is bare and stoichiometric. A learned potential (PET-OMat) chose its cut and starting positions, from which r²SCAN+rVV10 relaxed it, with its middle held. A reconstruction may have been missed, and no other thickness was tried.", "The values leave out spin–orbit coupling."], "caution": "Some of these results are doubtful; see the notes after them.", "values": {"mean_surface_energy_J_per_m2": 0.53, "work_function_eV": [5.79, 4.16], "mean_tensile_surface_stress_averaged_over_directions_N_per_m": 0.2, "outer_atoms_move_out_from_slab_middle_A": [{"Cd": -1.55}, {"Cd": -0.86}]}, "structure": {"cell": {"a": 12.823, "b": 7.397, "c": 6.99}, "sites": [["Hg", "8b", 0.1622, 0.1732, 0], ["Cd", "4a", 0, 0.3433, 0.4815], ["Se", "8b", 0.1637, 0.1685, 0.618], ["S", "4a", 0, 0.3398, 0.1191]], "relaxed_in": "r²SCAN+rVV10", "starting_structure": "a calculated one from the Alexandria database", "slab": {"atoms": 48, "thickness_A": 14.0, "surface_cell": {"a": 7.4, "b": 12.82, "gamma": 90.0}}}, "ground_state": {"method": "r²SCAN+rVV10", "program": "dft", "energy_above_hull_meV_per_atom": 39, "magnetic_order": "none"}, "notes_on_the_results": {"notes": ["Relaxing forms new Cd–Se bonds of 2.60 Å in place of severed ones.", "It moves Cd atoms by up to 2.8 Å, so the values are of a face that has rearranged, and may no longer end as it was cut.", "The remaining notes are on the crystal's structure and ground state.", "In r²SCAN+rVV10, a gap as narrow as this crystal's is often half the real one, or less."]}, "run_times": {"this_property": ["The learned potential PET-OMat, first guess at the structure, which DFT may not use (12 atoms): 10 s on 4 vCPUs (AMD EPYC).", "The learned potential PET-OMat, screening and relaxations of candidate slabs, 3 runs (at most 112 atoms): from 52 s (1 face) to 11 min (12 faces) on 16 vCPUs, summing to 13 min.", "r²SCAN+rVV10 relaxation in a fixed cell (24 atoms, 30 k-points, cell with vacuum, 4 steps): 4.0 min on 4 vCPUs (Intel Xeon Platinum 8488C).", "r²SCAN+rVV10 single point, 2 runs: 49 s (12 atoms, 704 k-points) and 75 s (24 atoms, 64 k-points, cell with vacuum) on 16 vCPUs (AMD EPYC).", "r²SCAN+rVV10 single point (12 atoms, 704 k-points): 5 s on one H100 GPU.", "r²SCAN+rVV10 single point with band energies, 3 runs (24 atoms, 64 k-points, cell with vacuum): from 63 s (bands at 16 k-points) to 89 s (bands at 20 k-points) on 16 vCPUs (AMD EPYC), summing to 3.8 min.", "r²SCAN+rVV10 relaxation in a fixed cell, 3 runs (cell with vacuum): from 94 s (24 atoms, 30 k-points, 8 steps) to 3.9 min (48 atoms, 15 k-points, 7 steps) on 16 vCPUs (AMD EPYC), summing to 8.5 min.", "r²SCAN+rVV10 single point, 4 runs: from 57 s (24 atoms, 64 k-points, cell with vacuum) to 2.9 min (48 atoms, 40 k-points, cell with vacuum) on 16 vCPUs (AMD EPYC), summing to 7.6 min.", "Together these used 9.6 vCPU-hours and 5 s of an H100.", "These runs were for 4 cuts of its faces together."]}}